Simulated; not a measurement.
{"formula": "La8P3Se5", "space_group": "R-3m", "property": "relaxed structure and formation energy", "method": {"name": "r²SCAN+rVV10", "program": "dft"}, "notes": ["A learned potential took the relaxation's first steps, and DFT finished it. No distortion of lower symmetry was looked for, except any that an order of spins or orbitals brings, so the crystal may be unstable against one.", "The hull is built from a list of measured and predicted phases of these elements, in the same method. Most of those were relaxed by a learned potential and then loosely by DFT, which in a few left the potential's cell as it was.", "The states at the Fermi level are averaged over about 0.1 eV.", "A label such as La1 counts that element's sites, in the structure's order.", "The formation energy is relative to double hcp La, black P (measured enthalpies usually start from red P or else from white P, which lies higher) and trigonal Se.", "Our list of phases has no other structure of this formula, so none was compared."], "structure": {"cell": {"a": 8.543, "c": 21.23}, "sites": [["La", "6c", 0, 0, 0.2442], ["La", "18h", 0.1626, 0.8374, 0.0879], ["P", "9d", 0.5, 0, 0.5], ["Se", "3a", 0, 0, 0], ["Se", "3b", 0, 0, 0.5], ["Se", "9e", 0.5, 0, 0]], "relaxed_in": "r²SCAN+rVV10", "before_relaxation": {"source": "a guess, made by putting other elements into another crystal's structure, and relaxing or resizing it with learned potentials", "space_group": "R-3m", "cell": {"a": 8.56, "c": 21.304}, "sites": [["La", "6c", 0, 0, 0.2442], ["La", "18h", 0.1623, 0.8377, 0.0881], ["P", "9d", 0.5, 0, 0.5], ["Se", "3a", 0, 0, 0], ["Se", "3b", 0, 0, 0.5], ["Se", "9e", 0.5, 0, 0]]}}, "values": {"formation_energy_eV_per_atom": -2.171, "energy_above_hull_meV_per_atom": 1, "cohesive_energy_eV_per_atom": 5.8, "band_gap_eV": 0.0, "states_at_fermi_level_per_eV_per_atom": 0.35, "unenhanced_sommerfeld_coefficient_mJ_per_K2_per_mol_of_atoms": 0.83, "density_g_per_cm3": 5.94, "volume_Å3_per_atom": 27.96, "magnetic_order": "none", "dimensions_of_bonding": 3, "is_polar": false, "nearest_neighbours_Å": {"La–P": 2.95, "La–Se": 3.03}, "neighbours": {"La1": "3 P at 2.96 Å and 3 Se at 3.11 Å [LaP₃Se₃ octahedron]", "La2": "2 P at 2.95 Å and 4 Se (1 at 3.03, 1 at 3.05 and 2 at 3.12 Å) [LaP₂Se₄ octahedron, angles 86 to 93°]", "P": "6 La (4 at 2.95 and 2 at 2.96 Å)", "Se1": "6 La at 3.05 Å", "Se2": "6 La at 3.03 Å", "Se3": "6 La (2 at 3.11 and 4 at 3.12 Å)"}, "lowest_mixture_of_other_formulas": [{"formula": "La3PSe2", "space_group": "C2/m", "share_of_atoms": 0.75, "formation_energy_eV_per_atom": -2.187, "structure_is_by_analogy": true}, {"formula": "La2PSe", "space_group": "R-3m", "share_of_atoms": 0.25, "formation_energy_eV_per_atom": -2.127, "structure_is_from": "Alexandria"}], "energy_above_that_mixture_meV_per_atom": 1}, "notes_on_the_results": {"notes": ["Through its 3 P and 3 Se, La1 shares edges with 12 La, and corners with 6 La (La–P/Se–La 180°). Through its 2 P and 4 Se, La2 shares edges with 12 La, and corners with 6 La (La–P/Se–La 180°).", "The relaxed crystal is itself among the listed phases, one built by analogy with a form of La₈P₃Se₄S.", "No lower state came from starting with parallel or opposed spins."], "on_the_method": {"known_error": "On compounds with a large volume per atom in our tests, it missed measured formation enthalpies by 0.06 eV per atom and volumes by 1.7% on average. Its competing phases and elements may have used any of our builds. Put on one zero, their energies agreed within 0.13 meV per atom in nine of ten, but about one magnetic run in fifty ended in another state."}}, "run_times": {"relaxation_and_ground_state": ["The learned potential PET-MAD, first guess at the structure, which DFT may not use (16 atoms): 10 s on 4 vCPUs (AMD EPYC).", "r²SCAN+rVV10 single point, 2 runs (16 atoms): 15 s (4×4×4 k-mesh, light settings) and 31 s (3×3×3 k-mesh, spin-polarised) on 4 vCPUs (AMD EPYC).", "r²SCAN+rVV10 single point, 10 runs: from 9 s to 20 s (both of those: 16 atoms, 4×4×4 k-mesh, spin-polarised, light settings) on 16 vCPUs (AMD EPYC), summing to 2.2 min.", "r²SCAN+rVV10 relaxation (16 atoms, 108 k-points, 4 steps): 12 s on 16 vCPUs (AMD EPYC).", "r²SCAN+rVV10 single point with band energies (16 atoms, 5×5×5 k-mesh, bands at 65 k-points): 27 s on 16 vCPUs (AMD EPYC).", "Together these used 50 vCPU-minutes."]}}